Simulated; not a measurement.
{"formula": "Sr3Cu2Sc2O5S2", "space_group": "I4/mmm", "property": "refractive index and optical absorption", "method": {"name": "r²SCAN by independent particles, moved to HSE06's gap, without excitons, local fields, phonons or spin–orbit coupling", "program": "dft", "known_error": "In our tests on 54 crystals with direct gaps over 1.2 eV, it missed the refractive index measured below the gap by 3% on average, while Abbe numbers were about a quarter too high, and absorption near the edge was often only half the measured."}, "notes": ["The onsets share the error of HSE06's gap. In our tests on 80 compounds of Cu or Ag, HSE06 missed the measured gap by 0.35 eV on average, and was usually too narrow.", "The remaining notes are on the crystal's structure and ground state.", "r²SCAN puts Cu's and Ag's filled d levels too high, so such a compound's gap is typically 0.8 to 1.5 eV too narrow, and can close."], "values": {"refractive_index_at_long_wavelengths": 2.2, "electronic_permittivity": 4.83, "refractive_index_at_589_nm": 2.28, "refractive_index_at_589_nm_by_polarisation": {"across c": 2.31, "along c": 2.24}, "birefringence_at_long_wavelengths": 0.054, "birefringence_at_589_nm": 0.071, "abbe_number": 18, "onset_of_direct_absorption_at_1_per_μm_eV": 3.15, "onset_above_band_gap_eV": 0.05, "onset_of_direct_absorption_at_10_per_μm_eV": 4.07, "direct_absorption_at_589_nm_per_μm": 0, "efficiency_of_an_ideal_solar_cell_0.5_μm_thick_by_direct_absorption_percent": 3.0}, "structure": {"cell": {"a": 4.068, "c": 25.937}, "sites": [["Sr", "2a", 0, 0, 0], ["Sr", "4e", 0, 0, 0.1445], ["Cu", "4d", 0, 0.5, 0.25], ["Sc", "4e", 0, 0, 0.4237], ["O", "2b", 0, 0, 0.5], ["O", "8g", 0, 0.5, 0.0864], ["S", "4e", 0, 0, 0.3009]], "relaxed_in": "r²SCAN", "starting_structure": "a measured one from the Crystallography Open Database"}, "measured": ["The measured optical gap is 3.1 eV, at an unstated temperature, taken here to be of the form with space group I4/mmm (quoted by Woods-Robinson et al., arXiv:1910.08153, 2019).", "A measured optical gap includes the effect of vibrations, which usually narrow it, by as much as 1 eV in the widest gaps. The exciton's binding lowers it too, and only some calculations include that. It can lie above a calculated one where the gap is indirect or forbidden, or where it is read from a Tauc plot, which depends on the kind of transition that is assumed."], "ground_state": {"method": "r²SCAN", "program": "dft", "energy_above_hull_meV_per_atom": 46, "magnetic_order": "none"}, "notes_on_the_results": {"notes": ["Every transition is moved up by 0.84 eV, which makes the least direct gap 3.10 eV, as in HSE06. That is also its band gap.", "The transition across r²SCAN's least direct gap, at Γ, is allowed: its Kane energy 2|p|²/m is 1.3 eV, as a mean over polarisations (2.0 across c and 0.00 along c). That is summed over the 2 transitions within about 0.03 eV of the lowest.", "Some polarisation reaches 1 per μm at 3.12 eV, and at 3.48 eV all of them do, a spread of 0.36 eV. By axis, it is first reached at 3.12 eV across c and 3.48 eV along c.", "Up to 10 eV, the mean ε₂, smoothed, has peaks of 4.1 at 5.5 eV and 10 at 7.9 eV.", "Sunlight (AM1.5G) offers 1.4 mA/cm² above the band gap of 3.10 eV, of which a film 500 nm thick on a mirror, with no reflection at its front, absorbs 1.2. With only the radiative loss of a perfect absorber with that gap, a film's efficiency would be 3.0%."]}, "run_times": {"this_property": ["HSE06 single point (14 atoms, 49 k-points): 18 s on 16 vCPUs (AMD EPYC).", "r²SCAN single point with independent-particle optics, 2 runs (14 atoms, 100 k-points): 14 s (1 k-point for the optics, 46 empty bands) and 3.0 min (70 empty bands) on 4 vCPUs (AMD EPYC).", "Together these used 18 vCPU-minutes."]}}